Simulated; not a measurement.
{"formula": "SrMgSn3", "space_group": "I-4m2", "property": "plasma frequency and Fermi velocity", "method": {"name": "r²SCAN", "program": "The DFT code and BoltzTraP2 26.3.1", "known_error": "In our tests on 28 metals, its plasma frequencies missed the measured ones by 13% in the median and were mostly too high, most of all in the magnets Fe and FeSn, at 1.7 and 2.6 times the measured."}, "notes": ["BoltzTraP2 interpolated the bands from 338 irreducible k-points. The sums over the Fermi surface are at 300 K, without spin–orbit coupling. The plasma frequency is Drude's, unscreened. All electrons are taken to have one mean free path λ, which isn't calculated. Correlations that make electrons heavier are left out.", "The remaining notes are on the crystal's structure and ground state.", "r²SCAN puts grey tin, the reference for Sn, about 0.1 eV per atom too far below white tin, the metal (against the real difference in Mehl et al., arXiv:2010.07168). So a metal's formation energy can be about 0.1 eV too high for each Sn atom, as our fit to measured intermetallics also finds, with a wide scatter. That changes its energy above the hull only where elemental Sn is a competing phase."], "values": {"plasma_frequency_eV": 3.41, "rms_fermi_velocity_1e5_m_per_s": 5.4, "resistivity_times_mean_free_path_1e-16_ohm_m2": 27.2, "lowest_plasma_frequency_eV": 2.84, "highest_plasma_frequency_eV": 4.33, "resistivity_times_mean_free_path_along_best_axis_1e-16_ohm_m2": 18.2, "resistivity_times_mean_free_path_along_worst_axis_1e-16_ohm_m2": 36.2}, "structure": {"cell": {"a": 4.622, "c": 13.95}, "sites": [["Sr", "2a", 0, 0, 0], ["Mg", "2c", 0, 0.5, 0.25], ["Sn", "2d", 0, 0.5, 0.75], ["Sn", "4e", 0, 0, 0.391]], "relaxed_in": "r²SCAN", "starting_structure": "a calculated one from the Alexandria database"}, "ground_state": {"method": "r²SCAN", "program": "dft", "energy_above_hull_meV_per_atom": 104, "magnetic_order": "none"}, "notes_on_the_results": {"notes": ["The plasma frequency is 2.84 eV in the ab plane and 4.33 along c, with a root mean square of 3.41. On their own k-mesh, these sums have 0.45 states per eV and atom at the Fermi level.", "The resistivity times λ is 36.2 × 10⁻¹⁶ Ω m² in the ab plane and 18.2 along c, with a harmonic mean of 27.2."]}, "run_times": {"this_property": ["r²SCAN single point with band energies, 2 runs (5 atoms, 288 k-points): 14 s (bands at 153 k-points) and 33 s (bands at 60 k-points) on 4 vCPUs.", "r²SCAN single point with band energies, 3 runs (5 atoms, 288 k-points): from 8 s (bands at 338 k-points) to 14 s (bands at 320 k-points) on 16 vCPUs, summing to 36 s.", "BoltzTraP2, band interpolation and Boltzmann transport, 3 runs (5 atoms, 4 bands): from 7 s (60 irreducible k-points) to 7 s (338 irreducible k-points) on 4 vCPUs (Intel Xeon), summing to 21 s.", "Together these used 14 vCPU-minutes."]}}